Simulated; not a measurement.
{"formula": "Y2MgRhO6", "space_group": "R3", "property": "band gap", "method": {"name": "HSE06, without phonons or spin–orbit coupling", "program": "dft", "known_error": "In our one test on a magnet of a 4d or 5d metal HSE06's gap was about 2 eV wider than the measured one, and in 44 magnetic insulators of 3d metals it missed by 0.7 eV on average."}, "notes": ["Whether the gap is direct is judged in the zone of the magnetic cell, which is twice as large as the crystal's primitive cell and folds its bands.", "An atomic sphere holds only a third to three quarters of a 4d or 5d ion's spin.", "The remaining notes are on the crystal's structure and ground state.", "r²SCAN can choose the wrong magnetic order, or give one to a crystal that really has none."], "caution": "Some of these results are doubtful; see the notes after them.", "values": {"band_gap_eV": 1.62, "gap_type": "direct", "least_direct_gap_eV": 1.62, "sizes_of_the_largest_moments_within_atomic_spheres_μB": {"Rh": 0.59}}, "structure": {"cell": {"a": 5.472, "c": 13.603}, "sites": [["Y", "3a", 0, 0, 0], ["Y", "3a", 0, 0, 0.4973], ["Mg", "3a", 0, 0, 0.2258], ["Rh", "3a", 0, 0, 0.7194], ["O", "9b", 0.0691, 0.3427, 0.7951], ["O", "9b", 0.0729, 0.7189, 0.2966]], "relaxed_in": "r²SCAN", "starting_structure": "a calculated one from the Alexandria database"}, "ground_state": {"method": "r²SCAN", "program": "dft", "energy_above_hull_meV_per_atom": 84, "band_gap_eV": 0.16, "magnetic_order": "antiferromagnetic"}, "notes_on_the_results": {"notes": ["HSE06 can hold up moments and open a false gap in a compound of a 4d or 5d metal that is really a metal, as many ruthenates and molybdates are.", "The remaining notes are on the crystal's structure and ground state.", "Another structure of this formula, one built by analogy with a form of La₂MgRhO₆, in space group P2_1/c, lies 63 meV per atom below the crystal.", "In its magnetic order, a distortion strains the crystal by up to 1.2% and shifts atoms by up to 0.03 Å, which is averaged out in the structure that is given.", "The ground state leaves out spin–orbit coupling, which is strong on Rh, and can change or remove the moments, and with them the order and any gap."]}, "run_times": {"this_property": ["HSE06 single point (20 atoms, 32 k-points, spin-polarised): 49 s on 16 vCPUs (AMD EPYC).", "HSE06 single point with band energies (20 atoms, 32 k-points, bands at 7 k-points, spin-polarised): 91 s on 16 vCPUs (AMD EPYC).", "Together these used 37 vCPU-minutes."]}}